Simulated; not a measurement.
{"formula": "Rb(H2SeO3)(HSeO3)", "space_group": "P2_12_12_1", "property": "relaxed structure and ground state", "method": {"name": "PBE0", "program": "dft", "in_general": "The crystal is relaxed with density functional theory in a plane-wave PAW code, using PBE0, a hybrid functional with a quarter of exact exchange, with spin. DFT starts from a learned potential's guess (PET-MAD or PET-OMat) where that lies near the starting structure, and from the starting structure too where the guess goes far. A few collinear magnetic orders are tried wherever a moment survives, and the relaxation keeps the starting symmetry unless such an order lowers it. All this is at 0 K, for perfectly ordered crystals, without zero-point energy, spin–orbit coupling, a Hubbard U or long-range dispersion forces. Here r²SCAN relaxes each crystal first and searches its magnetic orders. PBE0 then relaxes it again on a coarser k-mesh, and its energy is corrected to the usual mesh by the change that r²SCAN shows between the two. In HSE06, where we tested it, that leaves an error of about 2 meV per atom in an insulator, and up to 20 in a metal. Where both functionals give a crystal no moments and a gap of over 0.15 eV, and r²SCAN shows that the coarser mesh displaces its structure, that is corrected in the same way."}, "structure": {"cell": {"a": 6.029, "b": 6.462, "c": 18.08}, "sites": [["Rb", "4a", 0.0209, 0.0184, 0.3381], ["H", "4a", 0.0215, 0.2401, 0.7193], ["H", "4a", 0.1609, 0.0373, 0.1358], ["H", "4a", 0.2311, 0.7013, 0.5124], ["Se", "4a", 0.0195, 0.9252, 0.9943], ["Se", "4a", 0.0415, 0.4488, 0.8535], ["O", "4a", 0.014, 0.4431, 0.414], ["O", "4a", 0.0631, 0.7082, 0.8273], ["O", "4a", 0.1685, 0.3214, 0.7872], ["O", "4a", 0.2101, 0.5657, 0.5391], ["O", "4a", 0.2322, 0.9065, 0.675], ["O", "4a", 0.2317, 0.079, 0.9745]], "relaxed_in": "PBE0", "starting_structure": "a measured one from the Crystallography Open Database", "before_relaxation": {"space_group": "P2_12_12_1", "cell": {"a": 5.899, "b": 6.243, "c": 17.909}, "sites": [["Rb", "4a", 0.0121, 0.0163, 0.3322], ["H", "4a", 0.0215, 0.252, 0.7205], ["H", "4a", 0.1486, 0.0346, 0.1354], ["H", "4a", 0.232, 0.7093, 0.5114], ["Se", "4a", 0.0191, 0.9187, 0.9914], ["Se", "4a", 0.0337, 0.4536, 0.855], ["O", "4a", 0.027, 0.4393, 0.4147], ["O", "4a", 0.0588, 0.7203, 0.8285], ["O", "4a", 0.1729, 0.3248, 0.7889], ["O", "4a", 0.2067, 0.5674, 0.5417], ["O", "4a", 0.2417, 0.9059, 0.6752], ["O", "4a", 0.2425, 0.0708, 0.9733]]}}, "values": {"volume_Å3_per_atom": 14.67, "density_g_per_cm3": 3.23, "formation_energy_eV_per_atom": -1.052, "band_gap_eV": 6.54, "least_direct_gap_eV": 6.6, "magnetic_order": "none"}, "measured": ["Measured at an unlisted temperature: a = 5.899 Å, b = 6.243 Å and c = 17.909 Å (Kristallografiya 22, 69, 1977; COD 1530500). The relaxed volume is 6.8% larger. In the measured cell, the relaxed fractional coordinates put every atom within 0.12 Å of its measured place."], "notes_on_the_results": {"notes": ["Relaxed Rb(H₂SeO₃)(HSeO₃): space group P2_12_12_1, 48 atoms in the primitive cell, 14.67 Å³ per atom, 3.23 g/cm³", "Neighbours: Rb has 8 O at 2.95 to 3.34 Å [2 more O at 3.94 to 3.96 Å]. H1, H2 and H3 have 1 O at 1.01 to 1.03 Å, and face 1 O at 1.51 to 1.60 Å (O–H···O 171 to 177°). Se1 and Se2 have 3 O at 1.64 to 1.76 Å [SeO₃ trigonal pyramid]. O1 and O6 have 1 H at 1.51 to 1.59 Å on another atom, 1 Se at 1.66 to 1.67 Å and 1 Rb at 2.95 to 3.07 Å. O2 and O4 have 1 H at 1.01 Å, 1 Se at 1.75 to 1.76 Å and 1 Rb at 2.96 to 3.07 Å. O3 has 1 H at 1.60 Å on another atom, 1 Se at 1.64 Å and 2 Rb at 3.03 and 3.27 Å. O5 has 1 H at 1.03 Å, 1 Se at 1.75 Å and 2 Rb at 3.26 and 3.34 Å.", "Formation energy: −1.052 eV per atom, from bcc Rb (space group Im-3m), H₂ molecules, trigonal Se (space group P3_121) and O₂ molecules.", "Magnetism: no moments.", "r²SCAN had relaxed the crystal to 13.84 Å³ per atom.", "Band gap (PBE0): 6.54 eV, indirect, from the zone-boundary point k = (0, 0.5, 0.5) to a point near k = (0.33, 0, 0). The least direct gap is 6.60 eV, at Γ. On this structure r²SCAN's gap is 4.74 eV, and its least direct gap is 4.82 eV. Here k is in the reciprocal axes of the conventional cell."]}, "run_times": {"this_calculation": ["The learned potential PET-MAD, first guess at the structure, which DFT may not use (48 atoms): 28 s on 4 vCPUs (AMD EPYC).", "r²SCAN single point, 3 runs (48 atoms): from 21 s (72 k-points) to 73 s (60 k-points) on 16 vCPUs (AMD EPYC), summing to 2.3 min.", "r²SCAN single point (48 atoms, 9 k-points): 15 s on 4 vCPUs (AMD EPYC).", "r²SCAN relaxation (48 atoms, 18 k-points, 7 steps): 54 s on 16 vCPUs (AMD EPYC).", "PBE0 relaxation (48 atoms, 9 k-points, 12 steps): 7.1 min on 16 vCPUs (AMD EPYC).", "r²SCAN single point with band energies, 3 runs (48 atoms, 12 k-points): from 32 s (bands at 8 k-points) to 80 s (bands at 37 k-points) on 16 vCPUs (AMD EPYC), summing to 3.1 min.", "PBE0 single point with band energies (48 atoms, 9 k-points, bands at 1 k-point): 2.4 min on 16 vCPUs (AMD EPYC).", "Together these used 4.3 vCPU-hours."]}}